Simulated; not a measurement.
{"formula": "Zr4CoPdAs2", "space_group": "Pm", "property": "magnetic ground state among collinear orders", "method": {"name": "r²SCAN", "program": "dft", "known_error": "On metals of V to Ni other than oxides and halides in our tests, it told rightly whether a magnet has a net moment or is an antiferromagnet in 82 of 96, made strong magnets' net moments 14% too large on average, and gave moments to 13 of 22 that have no magnetic order. Its competing phases and elements may have used any of our builds. Put on one zero, their energies agreed within 0.13 meV per atom in nine of ten, but about one magnetic run in fifty ended in another state."}, "notes": ["The moments are spins alone, and a site's is that within a sphere whose radius is about 0.4 of its atom's shortest bond.", "A label such as Zr1 counts that element's sites, in the structure's order.", "r²SCAN puts the magnetic metals Cr, Fe and Co too low in energy beside many of their compounds, so one that has been made can seem unstable, most of all where that element is among its competing phases.", "Plain r²SCAN's moments in the antiferromagnetic metals that we tested were about right where the measured ones are large, but 1 to 2 μB too high where those are about 2 μB or less. Plain r²SCAN also gives moments, small or large, to many metals that have no magnetic order."], "caution": "Some of these results are doubtful; see the notes after them.", "values": {"magnetic_order": "antiferromagnetic", "kind_of_order_is_decided_in_this_method": true, "net_moment_μB_per_formula_unit": 0.0, "site_moments_μB": {"Zr1": [0.1, -0.1], "Zr2": [0.03, -0.03], "Co": [1.13, -1.13]}, "list_of_orders": [{"order": "the ground state's order (spins opposed in all of the Co–Co pairs at 3.78 Å, all at 5.38 Å and none at 7.69 Å)", "energy_meV_per_magnetic_atom": -32}, {"order": "spins opposed in all of the Co–Co pairs at 3.78 Å, all at 5.38 Å and all at 7.69 Å", "energy_meV_per_magnetic_atom": -30}, {"order": "spins opposed in all of the Co–Co pairs at 3.78 Å, all at 5.38 Å and half at 7.69 Å", "energy_meV_per_magnetic_atom": -29}, {"order": "spins opposed in all of the Co–Co pairs at 3.78 Å, none at 5.38 Å and all at 7.69 Å", "energy_meV_per_magnetic_atom": -21}, {"order": "no moments", "energy_meV_per_magnetic_atom": 0}]}, "structure": {"cell": {"a": 5.393, "b": 3.778, "c": 7.71, "beta": 110.09}, "sites": [["Zr", "1a", 0, 0, 0], ["Zr", "1a", 0.4788, 0, 0.5093], ["Zr", "1b", 0.0696, 0.5, 0.6628], ["Zr", "1b", 0.5485, 0.5, 0.1342], ["Co", "1a", 0.4024, 0, 0.8767], ["Pd", "1b", 0.1411, 0.5, 0.2812], ["As", "1a", 0.8907, 0, 0.3775], ["As", "1b", 0.6352, 0.5, 0.7875]], "relaxed_in": "r²SCAN", "starting_structure": "a calculated one from the Open Quantum Materials Database"}, "ground_state": {"method": "r²SCAN", "program": "dft", "energy_above_hull_meV_per_atom": 62}, "notes_on_the_results": {"notes": ["By their coarse meshes of k-points, the list's energies can be several meV off.", "Spins are opposed in all of the Co–Co pairs at 3.78 Å and in all at 5.39 Å. The spins form alternating (110) layers, 3.0 Å apart. Only some starts reach its moments, and DFT often gives such a metal moments that the real one lacks, so this one's may not be real.", "This is the lowest state found from 12 collinear starts. The list's distances and energies, per Co, are from rougher runs with fewer k-points, on the structure relaxed from parallel spins. With the two compared states relaxed and with the full k-points, this state lies 44 meV per Co below the state without moments. The list leaves out further states, from −19.2 up."]}}